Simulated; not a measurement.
{"formula": "Mg6AuAl2", "space_group": "P-62m", "property": "orbital make-up of the electronic states", "method": {"name": "r²SCAN, with Löwdin's projections of the states", "program": "our DFT code", "known_error": "In our tests on 61 crystals, our DFT code and VASP agreed within 0.05 eV on a centre and 1 point on a share nine times in ten, but another choice of orbitals often changes a share by 10 to 60% of itself, and typically moves a centre by 0.1 eV, or by 0.3 for an early metal's d and 0.7 for a metal's p."}, "notes": ["Our DFT code projects the states on free atoms' orbitals, made orthogonal by Löwdin's method, and our own script averages over energy, so counts and shares are approximate.", "A shell's centre is the mean energy of the middle 80% of its filled states, over all its element's atoms, and its marks are the means around their 10% and 90% points. Its count includes its share of the bonds, so a formally empty shell has one too.", "Energies are from the Fermi level, and states are counted down to −12 eV, or −17 for Al 3p. A shell may have gaps between its marks, so its centre is a mean and needn't be a level. Weight in a distant band can pull a mark far out, and the centre too.", "Densities of states are of both spins, and are converged to about 5%, except beside narrow peaks and in dips. Those at the Fermi level are averaged over about 0.1 eV, so beside a steep edge they take in its tail.", "These states are calculated without spin–orbit coupling, which would split Au 5d."], "caution": "Some of these results are doubtful; see the notes after them.", "values": {"filled_shells": {"Au 5d": {"electrons_per_atom": 9.8, "centre_eV": -5.39, "lower_mark_eV": -5.9, "upper_mark_eV": -4.5}, "Al 3p": {"electrons_per_atom": 3.4, "centre_eV": -2.6, "lower_mark_eV": -5.6, "upper_mark_eV": -0.6}}, "states_at_the_fermi_level_per_eV_per_atom": 0.38, "mean_states_per_eV_per_atom_in_ranges_from_the_fermi_level": {"−1.5 to 0 eV": 0.34, "−0.3 to 0 eV": 0.3, "0 to 0.3 eV": 0.41, "0 to 1.5 eV": 0.34}, "shares_at_the_fermi_level_percent": {"Al 3p": 41, "Au 5d": 1, "the rest": 58}, "states_at_the_fermi_level_per_eV_per_atom_of_its_element": {"Au 5d": 0.038, "Al 3p": 0.71}}, "structure": {"cell": {"a": 7.943, "c": 3.288}, "sites": [["Mg", "3f", 0.3748, 0, 0], ["Mg", "3g", 0.7249, 0, 0.5], ["Au", "1a", 0, 0, 0], ["Al", "2d", "1/3", "2/3", 0.5]], "relaxed_in": "r²SCAN", "starting_structure": "a calculated one from the Alexandria database"}, "ground_state": {"method": "r²SCAN", "program": "our DFT code", "energy_above_hull_meV_per_atom": 34, "magnetic_order": "none"}, "notes_on_the_results": {"notes": ["Within 1.5 eV of the Fermi level the density of states, per eV and atom and averaged over about 0.1 eV, is highest (0.44) at −1.15 eV. Within 1.5 eV of the Fermi level it is lowest (0.28) at −0.55 eV.", "The rest of the states lies in shells that aren't named, such as most elements' outer s, or in no orbital, as between the atoms. At the Fermi level it is so large that the named shells are a poor description. Most metals' empty p shells aren't projected on, so their neighbours' counts and shares take in part of that weight."]}, "run_times": {"this_property": ["Our DFT code, r²SCAN single point with density of states (9 atoms, 275 k-points, 2,000-point k-mesh for the density of states): 17 s on 16 vCPUs (AMD EPYC)."]}}